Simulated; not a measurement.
{"formula": "CaLa2NbO6", "space_group": "R-3", "property": "magnetocrystalline anisotropy and orbital moments", "method": {"name": "r²SCAN with spin–orbit coupling", "program": "dft", "known_error": "Our tests hardly cover such a crystal, and so don't give its error."}, "notes": ["These values belong to the calculated collinear order, which may well not be the real one, and another order would have others.", "With 4d and 5d ions we have set three insulators against measurements, whose sizes are uncertain by a factor of two or three. For SrRu₂O₆ and NaOsO₃ r²SCAN gave the measured easy axis, but a smaller size, by up to about five times, or fifteen with canting left out. For (NH₄)₂ReF₆, with rubidium standing in for its ammonium, it gave about twice the size that a powder's susceptibility suggests, and the other sign.", "The finest k-mesh has 343 points, with a smearing of 0.05 eV.", "The anisotropy is for 0 K, and includes the dipolar energy.", "The remaining notes are on the crystal's structure and ground state.", "r²SCAN can choose the wrong magnetic order, or give one to a crystal that really has none."], "caution": "Some of these results are doubtful; see the notes after them.", "values": {"spin_magnetisation_T": 0.08}, "structure": {"cell": {"a": 6, "c": 13.705}, "sites": [["Ca", "3a", 0, 0, 0], ["La", "6c", 0, 0, 0.2645], ["Nb", "3b", 0, 0, 0.5], ["O", "18f", 0.0294, 0.408, 0.2497]], "relaxed_in": "r²SCAN", "starting_structure": "a calculated one from the Alexandria database"}, "ground_state": {"method": "r²SCAN", "program": "dft", "energy_above_hull_meV_per_atom": 74, "magnetic_order": "ferromagnetic", "kind_of_order_is_decided_in_this_method": false}, "notes_on_the_results": {"notes": ["These values may be far off, even in sign, since it is an insulator whose Nb has 1 of one spin's d orbitals, and none of the other's, over 80% full.", "The anisotropy is from self-consistent runs with spin–orbit coupling, since second variation fails for it. In r²SCAN, without the coupling, the spin moments within atomic spheres are La 0.04, Nb 0.38 μB. Without spin–orbit coupling, and on a rough k-mesh, the gap is about 0.8 eV. With the coupling, the narrowest in the self-consistent runs is 0.80 eV.", "The spins come out lying in the plane at right angles to c. Along c they cost 0.118 meV per magnetic atom more, so K = −0.133 MJ/m³. In our tests on insulators semilocal functionals have missed by as much as this K, so which direction is easiest is in some doubt.", "No orbital moments are given, since they come from second variation, which fails for this crystal.", "The anisotropy field 2|K|/M would be 4.1 T, but no field, magnetic hardness or energy product is given as a value where μ₀M is under 0.2 T.", "The remaining notes are on the crystal's structure and ground state.", "The magnetic order is undecided, since the lowest states are too close to rank with confidence.", "The gap depends on the order: in r²SCAN and on the same k-points, another state, with opposed spins and no net moment, has a gap that is 0.14 eV wider.", "Without a U, the gap in r²SCAN of a compound with moments on an open d shell can be several times too narrow."]}, "run_times": {"this_property": ["r²SCAN single point with force-theorem magnetic anisotropy, stopped by an error (10 atoms, 5×5×5 k-mesh, spin-polarised): 28 s on 16 vCPUs (Intel Xeon).", "r²SCAN single point (10 atoms, 5×5×5 k-mesh, spin-polarised): 25 s on 4 vCPUs (Intel Xeon).", "pymatgen, Ewald sums of magnetic dipoles: 1 s on 4 vCPUs (AMD EPYC).", "r²SCAN+SOC single point, 4 runs (10 atoms): from 44 s (5×5×5 k-mesh) to 2.6 min (7×7×7 k-mesh) on 16 vCPUs (Intel Xeon), summing to 6.3 min.", "Together these used 1.8 vCPU-hours."]}}